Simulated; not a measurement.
{"formula": "Li2PdGa", "space_group": "F-43m", "property": "Bader charges", "method": {"name": "r²SCAN, with Bader's analysis of the density", "program": "our DFT code", "known_error": "In our tests on over 100 crystals, our DFT code's and VASP's mean charges of an element differed by 0.01 e in the median, and by about 0.3 e at most, in perchlorates, where our DFT code's match a calculation with all the electrons."}, "notes": ["A Bader charge is not an oxidation state: in a salt it's usually smaller, and in an alloy it also counts how the atoms share the space.", "Our own script averages the atoms' charges, and gives any maximum of the density on a bond between two like atoms of a non-metal or metalloid to those atoms.", "Electrons between the atoms, as in an electride, count as an atom's unless the density has a maximum there."], "values": {"mean_charges_e": {"Li": 0.84, "Pd": -1.39, "Ga": -0.3}, "mean_basin_volumes_Å3": {"Li": 3.4, "Pd": 27.5, "Ga": 20.9}}, "structure": {"cell": {"a": 6.045}, "sites": [["Li", "4a", 0, 0, 0], ["Li", "4c", 0.25, 0.25, 0.25], ["Pd", "4b", 0.5, 0.5, 0.5], ["Ga", "4d", 0.75, 0.75, 0.75]], "relaxed_in": "r²SCAN", "starting_structure": "a calculated one from the Materials Project"}, "ground_state": {"method": "r²SCAN", "program": "our DFT code", "energy_above_hull_meV_per_atom": 0, "magnetic_order": "none"}, "run_times": {"this_property": ["Our DFT code, r²SCAN single point with Bader charges (4 atoms, 16×16×16 k-mesh): 8 s on 4 vCPUs (AMD EPYC)."]}}